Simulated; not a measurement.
{"formula": "NaFe3(PO4)3", "space_group": "C2/c", "property": "orbital make-up of the electronic states", "method": {"name": "r²SCAN+U (U = 2.5 eV on Fe), with Löwdin's projections of the states", "program": "our DFT code", "known_error": "In our tests on eleven compounds of Cr to Ni, VASP's U, which acts on other orbitals than our DFT code's, gave the d states 1 to 9 points more of the valence edge, in one made the lowest empty state another band's, and moved the d states' centre up by up to 0.4 eV and the anion's p down by up to 0.6 in the five where those were compared, while another choice of orbitals often changes a share by 10 to 60% of itself."}, "notes": ["Our DFT code projects the states on free atoms' orbitals, made orthogonal by Löwdin's method, and our own script averages over energy, so counts and shares are approximate.", "A shell's centre is the mean energy of the middle 80% of its filled states, over all its element's atoms, and its marks are the means around their 10% and 90% points. Its count includes its share of the bonds, so a formally empty shell has one too.", "What a shell has below the lowest energy that is counted, as in the 2s bands of N, O and F, is left out, so its count can be short.", "Energies are from the valence-band top, and states are counted down to −12 eV. A shell may have gaps between its marks, so its centre is a mean and needn't be a level. Weight in a distant band can pull a mark far out, and the centre too.", "The U lowers the filled states of the shell that it acts on and raises the empty ones, so these figures depend on its size.", "The shares of the highest filled and the lowest empty state are means over any states that are degenerate with them. Those within 0.3 eV can differ, since a flatter band nearby can outweigh that state.", "The rest of the states lies in shells that aren't named, such as most elements' outer s, or in no orbital, as between the atoms. Most metals' empty p shells aren't projected on, so their neighbours' counts and shares take in part of that weight.", "The remaining notes are on the crystal's structure and ground state.", "In our tests on oxides, the gap in r²SCAN with a U missed measured ones by 0.5 eV on average, and was about as often too wide as too narrow.", "r²SCAN+U can choose the wrong magnetic order, or give one to a crystal that really has none."], "structure": {"cell": {"a": 11.592, "b": 12.354, "c": 6.477, "beta": 113.94}, "sites": [["Na", "4e", 0, 0.0008, 0.25], ["Fe", "4e", 0, 0.7152, 0.25], ["Fe", "8f", 0.2156, 0.1621, 0.6182], ["P", "4e", 0, 0.3125, 0.25], ["P", "8f", 0.2258, 0.1115, 0.1103], ["O", "8f", 0.0379, 0.2385, 0.4675], ["O", "8f", 0.1109, 0.3813, 0.2667], ["O", "8f", 0.1355, 0.3902, 0.851], ["O", "8f", 0.165, 0.0002, 0.1008], ["O", "8f", 0.1464, 0.1662, 0.8766], ["O", "8f", 0.2112, 0.1788, 0.2989]], "relaxed_in": "r²SCAN+U (U = 2.5 eV on Fe)", "starting_structure": "a measured one from the Crystallography Open Database"}, "values": {"filled_shells": {"Fe 3d": {"electrons_per_atom": 5.8, "centre_eV": -6.11, "lower_mark_eV": -8.7, "upper_mark_eV": -2.0}, "P 3p": {"electrons_per_atom": 1.0, "centre_eV": -6.79, "lower_mark_eV": -8.5, "upper_mark_eV": -3.9}, "O 2p": {"electrons_per_atom": 5.1, "centre_eV": -4.56, "lower_mark_eV": -8.3, "upper_mark_eV": -2.1}}, "shares_within_0.3_eV_of_the_valence_band_top_percent": {"Fe 3d": 90, "O 2p": 8, "the rest": 1}, "shares_within_0.3_eV_of_the_conduction_band_bottom_percent": {"Fe 3d": 90, "O 2p": 8, "the rest": 1}, "shares_of_the_highest_filled_state_percent": {"Fe 3d": 88, "O 2p": 11, "the rest": 1}, "shares_of_the_lowest_empty_state_percent": {"Fe 3d": 92, "O 2p": 7, "the rest": 1}}, "ground_state": {"method": "r²SCAN+U", "program": "our DFT code", "energy_above_hull_meV_per_atom": 36, "magnetic_order": "antiferromagnetic"}, "notes_on_the_results": {"notes": ["The remaining notes are on the crystal's structure and ground state.", "An atom of Fe has a shortest bond of 1.94 Å, against 2.12 in the starting structure."]}, "run_times": {"this_property": ["Our DFT code, r²SCAN+U single point with density of states (76 atoms, 48 k-points, 245-point k-mesh for the density of states, spin-polarised): 15 min on 16 vCPUs (AMD EPYC)."]}}